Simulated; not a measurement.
{"title": "Selective deposition: a molecule's loss from a full layer of CF₃C₂H₄SH [3,3,3-trifluoropropanethiol] on amorphous HfO₂ with 6.7 OH per nm², by heat", "notation": "A star marks what is bound to the surface. Where an atom or a bond is called the face's, it may be the layer's.", "scope": "Only a few sorts of loss were searched, and “the by-product” is whatever leaves the layer. The molecule's going back as it came isn't among them. A step that takes a proton of the face's was tried only for a molecule with one nearby. No other isomer of what leaves was searched.", "series": [{"series": "Selective deposition: a molecule's loss from a layer of CF₃C₂H₄SH [3,3,3-trifluoropropanethiol] on each surface, by heat", "what_changes": "the surface"}, {"series": "Selective deposition: a molecule's loss from a layer of each inhibitor on amorphous HfO₂ with 6.7 OH per nm², by heat", "what_changes": "the inhibitor"}], "method": {"slab": "The slab was cut from a glass that the learned potential PET-MAD-S 1.6 quenched from the melt, and that r²SCAN+rVV10 relaxed to zero stress. Its lower part is held, and carries three split water molecules. That potential placed the water, and annealed the slab, and r²SCAN+rVV10 then chose among several forms. It carries a layer of C₃H₄SF₃ from CF₃C₂H₄SH, held by S–Hf bonds, in place of some of the face's OH (CF₃C₂H₄SH + OH* → C₃H₄SF₃* + H₂O), with 4 in the cell, or 3.3 per nm². Learned potentials proposed that packing, and it's full by our own criterion. For each sort of loss up to three molecules were tried, from the half that the potential finds better held (or the nearest pairs, for a disulfide), and the easiest is given. A weaker one may go sooner, and the last ones later. For this record DFT relaxed all but the 49 held atoms of the slab's 141 (Hf₂₈C₁₂H₂₆S₄O₅₉F₁₂), in a periodic cell of 11.05 by 10.82 Å at 92° (1.19 nm²) that is 32.5 Å high.", "dft": "Plane-wave PAW DFT, with a cutoff of 570 eV (around which the plane waves fade out), the Γ point alone, Gaussian smearing of 0.01 eV and a dipole correction. Each gas is one molecule in a box, at the same cutoff. Structures were converged on r²SCAN+rVV10's own forces, to 0.03 eV/Å unless a doubt says otherwise, by our optimiser, in which a learned potential only chooses the next point. Each energy is then a single point with a search for lower electronic states, magnetic ones included. The values in HSE06-D3(BJ), optB88-vdW, rev-vdW-DF2 and ωB97M-V are such single points on r²SCAN+rVV10's structures, and not those methods' own minima or saddles.", "search_for_reactions": "The sorts of reaction were chosen by rule, from the molecule's groups and the face's sites. Each was searched with the potential PET-MAD (PET-MAD-S 1.6, learned from r²SCAN without spin), with D3(BJ) added, from many conformers at a few sites of each kind, by climbing from half-made bonds and by driving them. DFT followed the likeliest paths of the likeliest sorts, going by their tops and by how firmly their products are held. A product is its own path's, and a lower one may lie at another site. A saddle has a negative curvature in DFT, and was followed down on both sides. No barrier was searched for between the layer and a path's own start. A lower path, or another reaction altogether, may exist.", "warnings": "The optimiser's points go through the program's interface for dynamics, which can warn of a trajectory's energy whenever the search jumps to an unrelated structure. A real change of electronic state at a given structure shows against its single point, and is then listed as a doubt.", "states": "All of these are r²SCAN+rVV10's, unless a key names another method. An atom's number is its place in the cell, and a bonded neighbour is any atom within about 1.3 times the sum of the covalent radii, which at a saddle can be a mere contact. Energies count from the surface before the step, with any arriving gas far away. An imaginary wavenumber is from DFT's curvature along a direction that the optimiser's model gave, so its size is a lower limit. A slab's gap and edges are those of the whole thin slab at its k-points, surface states and underside included, so they aren't the material's own. Where a molecule has no bound empty level, its LUMO is a state of its box. The dipole is the whole cell's, and is positive where its positive end is on top. Positions are those of the molecule and the atoms that hold it, with the vacuum along +z."}, "known_errors": ["This method's transition states missed our check against measurements: r²SCAN+rVV10 put 18 of 19, mostly of small molecules on silicon and metals, lower against the gas than experiments do, and was off by 0.38 eV on average (76% of their mean size, or 3.7 decades in a rate at 250 °C), and rev-vdW-DF2 by 0.30 eV (59%). A second check judged r²SCAN+rVV10's mean errors by pass marks that we fixed beforehand. Its measurements are mostly of small molecules, and its desorptions mostly of weakly bound ones, near 200 K. The 55 free-energy barriers to desorption from metals were 22% off, mostly too high, which passes, but is no better than guessing one value for all (rev-vdW-DF2 was 30% off, mostly too low, and misses). Without Au and Ag r²SCAN+rVV10's error is 32%, which would miss. The 31 on bare oxides and graphite were 18% off, which passes (rev-vdW-DF2 was 29% off, and misses). The 20 prefactors of desorption were 1.5 decades off, mostly too high, which only just passes, but is no better than guessing one value for all. The 16 free-energy barriers to a first reaction on metals were 26% off, mostly too low, which misses (rev-vdW-DF2 was 26% off, mostly too low, and misses). The 14 free-energy barriers to a layer's decomposition on metals were 51% off, mostly too high, which misses, and is no better than guessing one value for all (rev-vdW-DF2 was 50% off, and misses). The worst was four times too high, in a perfect layer that left its fragments no free site, and 3 more layers gave no value. The 10 chances that a precursor reacts at a collision were 4.2 decades off, too high in 8, which misses, and is no better than guessing one value for all (rev-vdW-DF2 was 4.0 decades off, too high in 8, and misses). About half of those references are our estimates from the dose that saturates a face, whereas the calculation is for its best site. The 12 chances that H₂ or CH₄ reacts at a collision with a metal were 1.6 decades off, too high in 12, which passes (rev-vdW-DF2 was 1.0 decades off, too high in 10, and passes). The 43 full layers' densities were 27% off, which misses. On metals the outcome was right for 42 of 43 molecules that react on heating, and 18 of 27 that leave whole, which misses. Another 5 of its slowest cases hadn't ended. No rate was checked for a precursor of Mo, Ru or Hf, on a native oxide, or for any precursor on a layer.", "Outside the rates, energies are electronic ones, extrapolated to no smearing, with no zero-point, thermal or entropy terms and no spin–orbit coupling. They hold for this slab and coverage, and the slab's size wasn't varied for this case.", "The layer is one small, perfect patch, and its neighbours' rearranging adds noise to every energy. A molecule beside a gap, a step or an earlier loss may go much sooner. One that has made further bonds to the face or to its neighbours, which this layer leaves out, may go much later.", "These are calculated steps on ideal slabs, and no forecast of whether or where a film grows, even where the methods agree. A rule that we built on such steps called 22 of 50 published cases of selective deposition rightly (44%), where always saying “no selectivity” gets 25."], "doubts": ["This is one patch of 1.2 nm² of one glass, whose sites differ from each other and from other patches'.", "Some of these results are doubtful; see the notes after them."], "reactions": [{"sort": "leaving with a proton of the face's", "equation": "C₃H₄F₃S* + H* → CF₃C₂H₄SH", "reacting_bonds": {"where_the_path's_search_began": "with the proton of an OH bonded to two Hf, for the second molecule that was tried", "bonds_to_form": ["H93–S104"], "bonds_to_break": ["O92–H93"], "bonds_free_to_break_or_stay": ["S104–Hf64", "S104–Hf74"]}, "outcome": "No saddle was found. The path rose to a shallow minimum 0.91 eV above its start. So as far as it was followed, the step needs only the rise to the products apart. The rest of the way to the gas wasn't calculated.", "values": [{"quantity": "reaction energy with all the products on the surface, from the surface before it", "eV": {"r²SCAN+rVV10": 1.02, "HSE06-D3(BJ)": 1.12, "optB88-vdW": 0.91, "rev-vdW-DF2": 0.93, "ωB97M-V": 1.08}, "agreement": "The slab's 5 methods with dispersion agree on the sign, and span 0.21 eV, or 21% of r²SCAN+rVV10's value."}, {"quantity": "reaction energy with the by-product in the gas, from the surface before it", "eV": {"r²SCAN+rVV10": 2.4, "HSE06-D3(BJ)": 2.61, "optB88-vdW": 2.42, "rev-vdW-DF2": 2.23, "ωB97M-V": 2.47}, "agreement": "The slab's 5 methods with dispersion agree on the sign, and span 0.38 eV, or 16% of r²SCAN+rVV10's value."}, {"quantity": "desorption energy of the by-product, which includes the surface's relaxation afterwards, with no barrier searched for", "eV": {"r²SCAN+rVV10": 1.38, "HSE06-D3(BJ)": 1.5, "optB88-vdW": 1.51, "rev-vdW-DF2": 1.3, "ωB97M-V": 1.38}, "agreement": "The slab's 5 methods with dispersion agree on the sign, and span 0.21 eV, or 15% of r²SCAN+rVV10's value."}], "states": [{"state": "the path's start", "is": "a minimum", "energy_eV": 0.11, "lengths_Å": {"H93–S104": 2.61, "O92–H93": 0.97, "S104–Hf64": 2.63, "S104–Hf74": 2.71}}, {"state": "the path's end", "is": "a minimum", "energy_eV": 1.02, "lengths_Å": {"H93–S104": 1.4, "O92–H93": 1.8, "S104–Hf64": 2.76, "S104–Hf74": 3.12}, "bonded_neighbours_Å": {"Hf64": "O57 2.06, O58 2.09, O75 2.14, O46 2.19, O68 2.21, O81 2.23, S104 2.76", "Hf74": "O51 1.95, O66 2.02, O58 2.08, O72 2.15, O94 2.18, S126 2.83, S104 3.12", "O92": "Hf82 1.99, Hf55 2.02", "H93": "S104 1.40", "S104": "H93 1.40, C103 1.83, Hf64 2.76, Hf74 3.12"}, "bader_charges_e": {"Hf64": 2.67, "Hf74": 2.67, "O92": -1.27, "H93": 0.21, "S104": -0.27}, "gap_eV": {"r²SCAN+rVV10": 3.63, "HSE06-D3(BJ)": 4.54}, "dipole_e_Å": -0.26}, {"state": "the surface after the step", "is": "a minimum", "bonded_neighbours_Å": {"Hf64": "O57 2.05, O58 2.09, O75 2.12, O46 2.16, O81 2.16, O68 2.22, F122 2.59", "Hf74": "O51 1.95, O66 2.02, O58 2.08, O72 2.12, O94 2.17, S126 2.77", "O92": "Hf82 1.96, Hf55 1.98"}, "bader_charges_e": {"Hf64": 2.71, "Hf74": 2.68, "O92": -1.25}, "gap_eV": {"r²SCAN+rVV10": 3.58, "HSE06-D3(BJ)": 4.49}, "band_edges_from_the_vacuum_eV": {"r²SCAN+rVV10": {"highest_filled": -6.09, "lowest_empty": -2.5}, "HSE06-D3(BJ)": {"highest_filled": -6.59, "lowest_empty": -2.1}}, "dipole_e_Å": -0.22, "other_bonds_since_the_reactants": "Hf64–F122 formed"}, {"state": "the leaving gas", "is": "a molecule of C₃H₅SF₃", "lengths_Å": {"H93–S104": 1.34}, "bonded_neighbours_Å": {"H93": "S104 1.34", "S104": "H93 1.34, C103 1.82"}, "bader_charges_e": {"H93": -0.05, "S104": 0.03}, "homo_lumo_gap_eV": {"r²SCAN+rVV10": 5.53, "HSE06-D3(BJ)": 6.07}}], "positions_Å": {"the surface after the step": "O46 2.79 10.19 12.61; O51 3.49 13.56 14.48; Hf55 4.15 16.41 16.90; O57 0.41 9.89 13.68; O58 4.08 10.94 14.72; Hf64 2.19 10.05 14.68; O66 6.18 12.76 15.02; O68 3.06 8.06 14.26; O72 5.07 14.44 16.76; Hf74 4.38 12.61 15.93; O75 1.29 11.93 15.07; O81 0.97 8.67 15.80; Hf82 1.96 6.82 15.51; O92 3.06 6.98 17.12; O94 2.63 13.43 16.90; F122 3.05 10.43 17.09; S126 6.20 11.13 17.42"}}, {"sort": "loss of an alkene", "equation": "C₃H₄F₃S* → C₃H₃F₃ + S* + H*", "reacting_bonds": {"where_the_path's_search_began": "with a hydrogen going to an O atom bonded to three Hf, for the second molecule that was tried", "bonds_to_form": ["H105–O81"], "bonds_to_break": ["S104–C103", "C102–H105"]}, "outcome": "One saddle was found on the path.", "values": [{"quantity": "energy of the highest saddle, from the surface before it", "eV": {"r²SCAN+rVV10": 1.87, "HSE06-D3(BJ)": 2.06, "optB88-vdW": 1.86, "rev-vdW-DF2": 1.86, "ωB97M-V": 2.19}, "agreement": "The slab's 5 methods with dispersion agree on the sign, and span 0.33 eV, or 18% of r²SCAN+rVV10's value."}, {"quantity": "reaction energy with all the products on the surface, from the surface before it", "eV": {"r²SCAN+rVV10": 1.34, "HSE06-D3(BJ)": 1.43, "optB88-vdW": 1.33, "rev-vdW-DF2": 1.36, "ωB97M-V": 1.35}, "agreement": "The slab's 5 methods with dispersion agree on the sign, and span 0.10 eV, or 7% of r²SCAN+rVV10's value."}, {"quantity": "reaction energy with the by-product in the gas, from the surface before it", "eV": {"r²SCAN+rVV10": 2.02, "HSE06-D3(BJ)": 2.02, "optB88-vdW": 2.12, "rev-vdW-DF2": 1.9, "ωB97M-V": 2.05}, "agreement": "The slab's 5 methods with dispersion agree on the sign, and span 0.22 eV, or 11% of r²SCAN+rVV10's value."}, {"quantity": "desorption energy of the by-product, which includes the surface's relaxation afterwards, with no barrier searched for", "eV": {"r²SCAN+rVV10": 0.68, "HSE06-D3(BJ)": 0.59, "optB88-vdW": 0.79, "rev-vdW-DF2": 0.54, "ωB97M-V": 0.7}, "agreement": "The slab's 5 methods with dispersion agree on the sign, and span 0.25 eV, or 37% of r²SCAN+rVV10's value."}], "states": [{"state": "the saddle", "is": "a saddle", "energy_eV": 1.87, "lengths_Å": {"H105–O81": 1.05, "S104–C103": 2.26, "C102–H105": 1.67}, "angles_deg": {"C102–H105–O81": 175}, "imaginary_wavenumber_per_cm": 286, "bonded_neighbours_Å": {"O81": "H105 1.05, Hf82 2.19, Hf69 2.23, Hf64 2.42", "C102": "H106 1.09, C103 1.41, C99 1.46", "C103": "H107 1.08, H108 1.08, C102 1.41, S104 2.26", "S104": "C103 2.26, Hf64 2.57, Hf74 2.68", "H105": "O81 1.05"}, "bader_charges_e": {"O81": -1.34, "C102": -0.11, "C103": 0.03, "S104": -0.95, "H105": 0.56}, "gap_eV": {"r²SCAN+rVV10": 2.96, "HSE06-D3(BJ)": 3.73}, "dipole_e_Å": -0.3}, {"state": "the path's end", "is": "a minimum", "energy_eV": 1.34, "lengths_Å": {"H105–O81": 0.97, "S104–C103": 3.56, "C102–H105": 3.17}, "bonded_neighbours_Å": {"O81": "H105 0.97, Hf82 2.20, Hf69 2.24, Hf64 2.55", "C102": "H106 1.08, C103 1.33, C99 1.48", "C103": "H107 1.08, H108 1.08, C102 1.33", "S104": "Hf64 2.50, Hf74 2.65", "H105": "O81 0.97"}, "bader_charges_e": {"O81": -1.33, "C102": -0.02, "C103": -0.01, "S104": -1.19, "H105": 0.62}, "gap_eV": {"r²SCAN+rVV10": 3.23, "HSE06-D3(BJ)": 4.03}, "dipole_e_Å": -0.15}, {"state": "the surface after the step", "is": "a minimum", "lengths_Å": {"H105–O81": 0.97}, "bonded_neighbours_Å": {"O81": "H105 0.97, Hf82 2.20, Hf69 2.23, Hf64 2.58", "S104": "Hf64 2.49, Hf74 2.66", "H105": "O81 0.97"}, "bader_charges_e": {"O81": -1.34, "S104": -1.2, "H105": 0.62}, "gap_eV": {"r²SCAN+rVV10": 3.24, "HSE06-D3(BJ)": 4.04}, "band_edges_from_the_vacuum_eV": {"r²SCAN+rVV10": {"highest_filled": -5.93, "lowest_empty": -2.69}, "HSE06-D3(BJ)": {"highest_filled": -6.36, "lowest_empty": -2.33}}, "dipole_e_Å": -0.33}]}], "notes_on_the_results": {"doubts": ["The layer is crowded, in that its weakest molecule gains 0.3 eV less than a lone one in r²SCAN+rVV10. Any one molecule's loss can relieve that, so a fast loss may only thin the layer."]}, "run_times": ["r²SCAN+rVV10 relaxation, with the learned potential PET-MAD choosing the steps, 3 runs (129 to 141 atoms): 70 to 340 s each on 16 vCPUs (AMD EPYC, Intel Xeon).", "r²SCAN+rVV10 single point, with a search for lower electronic states, 9 runs (129 to 141 atoms): 145 to 766 s each on 16 vCPUs (AMD EPYC, Intel Xeon).", "search for the step's paths with the learned potential PET-MAD and D3(BJ), 2 runs (141 atoms): 2,864 to 3,059 s each on 32 vCPUs (AMD EPYC).", "r²SCAN+rVV10 search for saddles and their ends in the DFT code, with the learned potential PET-MAD choosing the steps, 2 runs (141 atoms): 1,068 to 1,536 s each on 16 vCPUs (AMD EPYC).", "r²SCAN+rVV10 relaxation of a molecule in the DFT code, with the learned potential PET-MAD choosing the steps, 2 runs (9 to 12 atoms): 24 to 26 s each on 8 vCPUs (AMD EPYC).", "r²SCAN+rVV10 single point of a molecule in the DFT code, with a search for lower electronic states, 2 runs (9 to 12 atoms): 43 to 66 s each on 8 vCPUs (AMD EPYC, Intel Xeon).", "rev-vdW-DF2 single point of a molecule in the DFT code, with a search for lower electronic states, 2 runs (9 to 12 atoms): 21 to 58 s each on 8 vCPUs (AMD EPYC, Intel Xeon).", "optB88-vdW single point of a molecule in the DFT code, with a search for lower electronic states, 2 runs (9 to 12 atoms): 39 to 49 s each on 8 vCPUs (Intel Xeon).", "HSE06-D3(BJ) single point of a molecule in the DFT code, with a search for lower electronic states, 2 runs (9 to 12 atoms): 22 to 80 s each on 8 vCPUs (AMD EPYC, Intel Xeon).", "ωB97M-V single point of a molecule in the DFT code, with a search for lower electronic states, 2 runs (9 to 12 atoms): 60 to 225 s each on 8 vCPUs (AMD EPYC, Intel Xeon).", "rev-vdW-DF2 single point, with a search for lower electronic states (141 atoms): 78 s on 16 vCPUs (AMD EPYC).", "optB88-vdW single point, with a search for lower electronic states (141 atoms): 184 s on 16 vCPUs (Intel Xeon).", "HSE06-D3(BJ) single point, with a search for lower electronic states (141 atoms): 1,313 s on 16 vCPUs (Intel Xeon).", "ωB97M-V single point, with a search for lower electronic states (141 atoms): 2,928 s on 16 vCPUs (AMD EPYC).", "rev-vdW-DF2 single points on 2 structures in the DFT code, with a search for lower electronic states (141 atoms): 400 s on 16 vCPUs (Intel Xeon).", "optB88-vdW single points on 2 structures in the DFT code, with a search for lower electronic states (141 atoms): 161 s on 16 vCPUs (AMD EPYC).", "HSE06-D3(BJ) single points on 2 structures in the DFT code, with a search for lower electronic states (141 atoms): 4,076 s on 16 vCPUs (Intel Xeon).", "a run of the DFT code that needed more memory (141 atoms): 3,425 s on 16 vCPUs (AMD EPYC).", "ωB97M-V single points on 2 structures in the DFT code, with a search for lower electronic states (141 atoms): 4,443 s on 32 vCPUs (Intel Xeon).", "rev-vdW-DF2 single points on 3 structures in the DFT code, with a search for lower electronic states (141 atoms): 269 s on 16 vCPUs (Intel Xeon).", "optB88-vdW single points on 3 structures in the DFT code, with a search for lower electronic states (141 atoms): 440 s on 16 vCPUs (Intel Xeon).", "HSE06-D3(BJ) single points on 3 structures in the DFT code, with a search for lower electronic states (141 atoms): 2,020 s on 16 vCPUs (AMD EPYC).", "ωB97M-V single points on 3 structures in the DFT code, with a search for lower electronic states (141 atoms): 6,717 s on 16 vCPUs (AMD EPYC).", "r²SCAN+rVV10 force constants by finite differences in the DFT code, 5 runs (129 to 141 atoms): 126 to 3,375 s each on 16 vCPUs (AMD EPYC, Intel Xeon).", "r²SCAN+rVV10 force constants by finite differences in the DFT code (12 atoms): 418 s on 8 vCPUs (AMD EPYC)."]}